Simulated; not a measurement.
{"formula": "Y2PdAl", "space_group": "P4/mmm", "property": "optical response and colour of a metal", "method": {"name": "r²SCAN", "program": "dft", "known_error": "In our tests on 21 metals, its reflectance near 633 nm missed the measured one by 4 percentage points in the median, but by 19 to 28 in copper, TiN and AuAl₂, and in an earlier test by 38 in VN."}, "notes": ["The spectrum is that of independent particles, without local fields or spin–orbit coupling. The free electrons' damping isn't calculated, but taken as 0.1 eV. The transitions between bands are smeared by 0.1 eV, and their lifetimes, which would smooth peaks and dips, are left out.", "A reflectance is a flat surface's at normal incidence, and the colour is that of its mirror reflection in daylight. They and ε are means over polarisations. The film is free-standing and has that mean ε, and the sunlight is AM1.5G. The sphere is far smaller than the wavelength, and a value for a range is a mean over photon energy.", "The lowest plasmon is taken as the first energy at which ε₁ rises through zero with an ε₂ under 2, or under 5 if that zero is sharp. The strongest peak of energy loss can lie far higher. Over 8 eV ε₁ often grazes zero, so the plasmon can be many eV wide, and another zero could have counted. Its energy hasn't been tested against measurement."], "caution": "The crystal's structure or ground state is in some doubt; see the notes after the results.", "structure": {"cell": {"a": 5.005, "c": 3.615}, "sites": [["Y", "2e", 0, 0.5, 0.5], ["Pd", "1a", 0, 0, 0], ["Al", "1c", 0.5, 0.5, 0]], "relaxed_in": "r²SCAN", "starting_structure": "a calculated one from the Alexandria database"}, "values": {"unscreened_plasma_energy_of_free_electrons_eV": 4.27, "least_unscreened_plasma_energy_over_polarisations_eV": 4.15, "polarisation_of_plasmon_and_onset": "none, as they are those of the mean ε", "lowest_plasmon_eV": 12.33, "interband_onset_eV": null, "reflectance_percent": {"450 nm": 40, "550 nm": 47, "633 nm": 49, "650 nm": 49}, "permittivity_at_633_nm": {"ε1": -0.7, "ε2": 14}, "interband_ε2": {"0.5 eV": 58, "0.75 eV": 20, "1 eV": 18, "1.25 eV": 16, "1.5 eV": 14, "2 eV": 14, "3 eV": 10, "5 eV": 7.9}, "plasmonic_quality_−ε1/ε2_at_633_nm": 0.05, "colour_CIELAB": {"L*": 74, "a*": 2, "b*": 7, "C*": 7}, "sunlight_absorbed_by_an_opaque_piece_percent": 46, "daylight_through_a_10_nm_film_percent": 36, "width_of_hyperbolic_range_eV": 0.0, "absorption_of_a_small_sphere_in_water_um2_per_um3": {"400 to 700 nm": 20, "700 to 1350 nm": 8.4}, "mean_interband_ε2_from_800_to_2500_nm": 20}, "ground_state": {"method": "r²SCAN", "program": "dft", "energy_above_hull_meV_per_atom": 75, "magnetic_order": "none"}, "notes_on_the_results": {"notes": ["The free electrons' plasma energy is 4.27 eV (4.1 across c and 4.5 along c). The mean ε₁ first rises through zero at 2.37 eV, but with an ε₂ of 10 that is too damped to count as a plasmon. The lowest zero that is sharp, or has little loss, is the plasmon at 12.33 eV.", "The mean ε₂ of the transitions between bands is already over 1 at 0.3 eV, the lowest energy that is looked at, so no onset is given. A clear window, in which it stays under 1 just above the plasmon, is looked for only where the plasmon lies under 5 eV.", "At 633 nm, by axis, ε is −1.3 + 13i across c and 0.56 + 15i along c.", "The absorption of a small sphere of it in water has no strong, clear peak between 0.5 and 5 eV, but rises to 65 μm² per μm³ by 5 eV. The sphere's plasmon needs ε₁ near −3.5 and a small ε₂.", "From 1.30 eV to 2.43 eV, ε₁ is negative for one polarisation and positive for another, and that is the widest of several such stretches. But to count as hyperbolic it has to be larger in size than ε₂ in both, and no such range is 0.05 eV wide. Within that stretch it comes nearest at 1.48 eV, where ε is −3.4 + 15i across c and 3.0 + 13i along c.", "The remaining notes are on the crystal's structure and ground state.", "Another structure of this formula, one from Alexandria in space group P4/mmm too but with its atoms arranged differently, lies 30 meV per atom below the crystal."]}, "run_times": {"this_property": ["r²SCAN single point with independent-particle optics (4 atoms, 648 k-points, 324-point k-mesh for the optics, 65 bands, k·p interpolation between the k-points): 33 s on 4 vCPUs (Intel Xeon)."]}}